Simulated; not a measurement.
{"formula": "NaGaO2", "space_group": "Pna2_1", "property": "point defect", "of": {"defect": "Mg on Na's site"}, "method": {"name": "HSE06 supercell at one k-point, with the atoms held where r²SCAN left them after a search in PBEsol, and corrected for its size", "program": "VASP 6.6.1, with our DFT code for the band gap and the permittivities, and pydefect 0.10.1 for the correction"}, "notes": ["Charges from +1 to −1 were calculated, in a supercell of 64 atoms whose images lie 10.5 Å apart. There, at one mean-value k-point, away from Γ, VASP relaxed ten defect structures with PBEsol, and then, with r²SCAN, the best at each charge that the defect held. A relaxation stops, often at its first step in the second functional, once it is predicted to gain under 4 meV more in the first or 8 meV in the second, and that gain is counted. One that runs out of steps may have up to 50 meV left. The size correction (after Kumagai and Oba) uses a static permittivity of 5.3 to 6.8 by axis.", "Only the nearest neighbours are listed, so longer bonds may be left out.", "The remaining notes are on the crystal's structure and ground state.", "The gap in r²SCAN is typically 20 to 30% too narrow, by our tests."], "caution": "Some of these results are doubtful; see the notes after them.", "values": {"host_band_gap_eV": 4.66, "stable_charges": [1, 0], "further_charges_may_be_stable": true, "transition_levels": [{"charges": "+1/0", "above_valence_band_eV": 4.53, "below_conduction_band_eV": 0.13, "kind": "shallow donor"}]}, "structure": {"cell": {"a": 5.516, "b": 7.189, "c": 5.284}, "sites": [["Na", "4a", 0.0673, 0.1225, 0], ["Ga", "4a", 0.0639, 0.6262, 0.0159], ["O", "4a", 0.0398, 0.5888, 0.3617], ["O", "4a", 0.1124, 0.1632, 0.4353]], "relaxed_in": "r²SCAN", "starting_structure": "a measured one from the Crystallography Open Database"}, "ground_state": {"method": "r²SCAN", "program": "our DFT code", "energy_above_hull_meV_per_atom": 0, "magnetic_order": "none"}, "notes_on_the_results": {"notes": ["VASP then ran HSE06 on two of the defect's structures and on the perfect cell, with the atoms held. Those are the states that were stable in r²SCAN or might become so, and the hybrid hasn't tested any other charge. The valence-band top is the perfect cell's highest level, moved by r²SCAN's step from its k-point to the true top, and the gap of 4.7 eV is HSE06's by our DFT code.", "As the Fermi level rises through the gap, the defect's charge goes from +1 to 0. (+1/0) is shallow: no deeper state of its electron was found, and a hydrogen-like model with a calculated band mass of 0.37 free-electron masses binds it by roughly 0.13 eV. No negative state was found to be stable in the gap.", "Counting from the valence-band top, the study from r²SCAN's energies, in the same gap, has (+1/0) shallow, about 0.13 eV from the conduction-band bottom by a hydrogen-like model.", "At a charge of +1, it has 4 O at 2.02 to 2.08 Å, where Na had 4 O at 2.28 to 2.33 Å.", "In HSE06 some of the charge is in a band at a charge of 0, so that state is left out.", "At a charge of −1 the extra electrons spread widely from each of the search's usual starting structures that settled in PBEsol, whose conduction band lies too low. So four distorted starting structures were relaxed again at a k-point where that band lies 0.85 eV higher. None gave a settled structure with those electrons localised in the gap. A DX centre isn't ruled out.", "These further numbers aren't settled. A state at a charge of 0 isn't counted, since some of the charge is in a band. If it is counted, then by HSE06's own states, at +1 and 0, (+1/0) lies 0.05 eV inside the conduction band. The energy of so spread an electron depends on the cell. At its one k-point, the perfect crystal's lowest empty level lies 0.65 eV above the conduction-band bottom, and the electron gains up to 0.16 eV by exchange with itself.", "A shallow level's depth isn't the hybrid's own, since the model takes its mass and permittivity from the study in r²SCAN. HSE06 often makes so wide a gap too narrow, by a few tenths of an eV or, in the widest, by over 2 eV, so levels may lie further from one edge or both than is given, and one just inside the true gap may be missed."], "on_the_method": {"known_error": "Twenty donors' levels were 0.13 eV from measured ones on average, but the eight deeper than 0.1 eV were 0.3 off and the worst 1.2."}}, "run_times": {"this_property": ["Our DFT code, r²SCAN single point (16 atoms, 48 k-points): 7 s on 4 vCPUs (AMD EPYC).", "Our DFT code, HSE06 single point with band energies (16 atoms, 36 k-points, bands at 1 k-point): 28 s on 16 vCPUs (Intel Xeon).", "Our DFT code, r²SCAN single point with band energies (16 atoms, 96 k-points, bands at 4 k-points): 17 s on 4 vCPUs (Intel Xeon 6975P-C).", "Our DFT code, r²SCAN DFPT Γ-point phonons, permittivity and Born charges with their ground state (16 atoms, 48 k-points, further k-points of its own for the field's response): 1.7 min on 4 vCPUs (Intel Xeon 6975P-C).", "pydefect, finite-size charge corrections, 10 runs: 2 s each on 4 vCPUs, summing to 20 s.", "Its runs, timed or not, include those on the perfect crystal, and the semilocal search for the defect's structures."]}}